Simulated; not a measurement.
{"material": "amorphous Hf₀.₇Ta₀.₃O₂.₁₅ on monolayer MoS₂", "family": "amorphous insulators on monolayer channels", "design": {"channel": "MoS2", "host": "Hf", "guest": "Ta", "share": 0.3, "nitrogen": 0}, "what": "one periodic stack of amorphous Hf₀.₇Ta₀.₃O₂.₁₅ and monolayer MoS₂, with two interfaces", "formula": "Hf24Mo12Ta10H8O77S24", "method": "A stack is periodic, with one perfect trigonal prismatic sheet of 12 formula units between the two faces of a film of the insulator. The film was melted and quenched alone by the learned potential PET-MAD, with every mass set to 25 u, and four hydrogens on each face, which extra anions balance (two H₂O in an oxide). Restraints kept it within 21 Å, the anions apart, and each hydrogen on an anion near its face. That potential, with D3's dispersion, laid the sheet on the film and set the stack's height. Then r²SCAN+rVV10 relaxed its atoms for up to about eight steps at Γ, and r²SCAN at one other k-point lined up the sheet and the film's middle by the potentials at their atoms. The insulator's edges are medians over 6 cells of the glass alone, which PET-MAD quenched and r²SCAN relaxed. They are from PBE0 with 1/ε∞ of exact exchange, in one snapshot of PET-MAD's zero-point and 300 K vibrations. The sheet is cut from the 2H crystal, as r²SCAN+rVV10 relaxes that. Its edges are the free sheet's in HSE06, each moved as spin–orbit coupling moves r²SCAN's. The code is our DFT code, but for the crystal, the spin–orbit shifts and the glass's ε∞, which are VASP's.", "check_against_measurements": {"summary": "This method failed its check, against 20 barriers for holes by photoemission on MoS₂ and WS₂ of one or more layers. A change of insulator was 1.31 eV off (root mean square), where 0.5 was allowed and predicting no change gives 1.28. The values were 1.0 eV off, and the worst, one each of TiO₂ and ZnO, 2.5 eV. Three changes of channel on silica were 0.95 eV off, against 0.57. Six conduction edges by internal photoemission were from 0.4 eV too low to 1.4 eV too high. These figures are from before hydrogen was tethered to the anions in the melt. The channel's gap, which the barrier for electrons subtracts, is unchecked, as are the density, the permittivity and the bonds.", "properties": {}}, "caveats": ["The barriers rest on the dipoles of the film's faces, which the potential and the assumed amount of hydrogen set, and the standard errors leave that out. The potential feels no long-range field, and nothing keeps a film unpolarised. So a stack's barriers are for the film's middle, between faces whose own can differ by 2 eV. An insulator that is grown on a sheet may meet it quite differently, and its screening of the sheet's gap isn't included.", "A stack has a gap if r²SCAN gives it over 0.3 eV at its one k-point. The others are averaged in, and the mean is unsound if they are the majority.", "By our own rule, a cell is partly crystallised if its cations' strongest Bragg peak is over half a perfect crystal's. Glassy ones have 0.15 to 0.4 of it, and some lie between.", "The hybrid's gaps of these glasses can miss those of real films by about 2 eV either way. Silica's is 9.9 eV against a measured 8.9 (Afanas'ev and Stesmans, 2000).", "The quick quench leaves defects in some films, such as molecules of water, or silicon with under four anions."], "against_photoemission": "This very pair wasn't compared. In the check's HfO₂ on multilayer MoS₂, the barrier for holes is 0.19 eV above the median of 2 series of measurements (whose values span 0.2 eV). This design may miss by another amount.", "this_stack": {"electron_barrier_ev": 1.912, "hole_barrier_ev": 1.758, "r2scan_gap_at_one_k_point_ev": 2.108}, "mean_of_all_stacks": {"electron_barrier_ev": 1.835, "hole_barrier_ev": 1.841, "percent_with_a_gap": 100.0}, "partly_crystallised": false, "strongest_bragg_peak_of_the_cations": 0.222, "closest_pair_across_without_hydrogen": {"atoms": "S–O", "angstrom": 2.95}, "hydrogens_on_no_anion": 0, "oxygens_with_two_or_more_hydrogens": 0, "quench_ps": 13.8, "structure_from_learned_potential": {"lattice_angstrom": [[11.0, 0.0, 0.0], [-5.5, 9.526, 0.0], [0.0, 0.0, 23.227]], "sites_fractional": [["Mo", 0.169, 0.6716, 0.0621], ["S", 0.8357, 0.3379, 0.9948], ["S", 0.837, 0.3396, 0.1282], ["Mo", 0.3354, 0.0044, 0.0624], ["S", 0.0029, 0.6724, 0.995], ["S", 0.0024, 0.6718, 0.129], ["Mo", 0.1697, 0.1708, 0.0621], ["S", 0.836, 0.8374, 0.9954], ["S", 0.836, 0.8382, 0.1292], ["Mo", 0.3356, 0.5045, 0.062], ["S", 0.0035, 0.172, 0.9955], ["S", 0.0026, 0.1718, 0.129], ["Mo", 0.501, 0.8375, 0.0623], ["S", 0.1691, 0.5045, 0.9953], ["S", 0.1689, 0.5047, 0.1289], ["Mo", 0.5028, 0.3379, 0.0624], ["S", 0.1696, 0.0044, 0.9953], ["S", 0.1692, 0.0048, 0.1292], ["Mo", 0.6688, 0.671, 0.0624], ["S", 0.3365, 0.338, 0.9951], ["S", 0.3362, 0.3384, 0.1291], ["Mo", 0.8359, 0.0043, 0.0624], ["S", 0.5022, 0.6715, 0.9951], ["S", 0.5013, 0.6717, 0.1284], ["Mo", 0.669, 0.1717, 0.0622], ["S", 0.3354, 0.8386, 0.9955], ["S", 0.3353, 0.8382, 0.1292], ["Mo", 0.8362, 0.5052, 0.0618], ["S", 0.5021, 0.171, 0.9952], ["S", 0.5026, 0.1716, 0.1292], ["Mo", 0.0031, 0.8385, 0.0622], ["S", 0.6691, 0.5047, 0.9957], ["S", 0.6697, 0.5044, 0.1292], ["Mo", 0.0025, 0.3382, 0.0619], ["S", 0.6672, 0.0037, 0.9961], ["S", 0.6688, 0.0049, 0.129], ["O", 0.6833, 0.4639, 0.7519], ["O", 0.3157, 0.795, 0.53], ["O", 0.8323, 0.7497, 0.793], ["Ta", 0.5301, 0.8398, 0.6258], ["O", 0.4334, 0.6184, 0.47], ["O", 0.5865, 0.6044, 0.2461], ["Hf", 0.8464, 0.6641, 0.4719], ["Hf", 0.8589, 0.9422, 0.6026], ["O", 0.022, 0.9166, 0.6349], ["O", 0.9877, 0.0319, 0.5262], ["Hf", 0.5136, 0.2505, 0.7449], ["O", 0.6975, 0.2357, 0.7392], ["O", 0.6569, 0.4067, 0.3149], ["O", 0.4546, 0.2987, 0.4223], ["O", 0.2293, 0.1942, 0.6032], ["Hf", 0.3758, 0.9316, 0.7833], ["Ta", 0.3243, 0.4224, 0.7425], ["O", 0.0128, 0.4753, 0.7328], ["O", 0.6774, 0.0794, 0.3295], ["O", 0.3656, 0.0491, 0.7217], ["Hf", 0.8167, 0.4317, 0.6937], ["O", 0.4449, 0.791, 0.3673], ["O", 0.1391, 0.2314, 0.7606], ["O", 0.8107, 0.6503, 0.3869], ["O", 0.4416, 0.1297, 0.821], ["O", 0.8281, 0.067, 0.7748], ["O", 0.6226, 0.9429, 0.4431], ["O", 0.1408, 0.3766, 0.406], ["Hf", 0.0209, 0.7747, 0.7722], ["O", 0.4906, 0.9282, 0.8631], ["O", 0.7125, 0.8088, 0.3484], ["O", 0.6352, 0.2077, 0.4149], ["O", 0.2756, 0.3609, 0.5095], ["Hf", 0.8161, 0.033, 0.4787], ["Ta", 0.19, 0.1478, 0.5184], ["Hf", 0.9266, 0.8676, 0.3669], ["O", 0.4709, 0.1256, 0.3253], ["Ta", 0.5714, 0.7529, 0.404], ["O", 0.6365, 0.5209, 0.4929], ["O", 0.3499, 0.2789, 0.6929], ["O", 0.6332, 0.5079, 0.868], ["O", 0.0923, 0.9829, 0.7497], ["O", 0.1188, 0.1286, 0.8687], ["O", 0.2376, 0.4542, 0.6739], ["O", 0.1326, 0.6545, 0.6292], ["O", 0.6928, 0.258, 0.5415], ["O", 0.8514, 0.2792, 0.6505], ["O", 0.0525, 0.4439, 0.5386], ["Hf", 0.3204, 0.1355, 0.3674], ["Hf", 0.3426, 0.4026, 0.4252], ["O", 0.839, 0.1157, 0.5683], ["O", 0.5114, 0.5611, 0.3764], ["O", 0.3904, 0.7475, 0.6832], ["O", 0.3231, 0.9709, 0.4138], ["O", 0.1951, 0.9061, 0.8276], ["Ta", 0.4473, 0.3156, 0.6126], ["O", 0.2887, 0.299, 0.3427], ["O", 0.8934, 0.377, 0.3589], ["O", 0.9321, 0.6599, 0.6994], ["Hf", 0.9938, 0.1792, 0.8274], ["O", 0.4493, 0.2508, 0.5387], ["O", 0.8357, 0.4725, 0.4645], ["Hf", 0.0774, 0.2022, 0.3537], ["O", 0.1565, 0.6254, 0.4503], ["O", 0.8238, 0.0373, 0.8808], ["O", 0.1979, 0.7316, 0.7557], ["Ta", 0.0924, 0.5402, 0.8174], ["Hf", 0.5155, 0.9997, 0.3823], ["O", 0.9421, 0.0954, 0.6671], ["Ta", 0.7108, 0.2688, 0.3277], ["Hf", 0.7417, 0.0952, 0.6985], ["O", 0.6936, 0.877, 0.6669], ["O", 0.3957, 0.3265, 0.797], ["O", 0.2534, 0.5272, 0.781], ["O", 0.5935, 0.7277, 0.8281], ["Hf", 0.6153, 0.3251, 0.477], ["Ta", 0.8668, 0.3023, 0.5666], ["O", 0.8527, 0.49, 0.6093], ["O", 0.2269, 0.0024, 0.523], ["O", 0.5854, 0.3062, 0.6571], ["O", 0.7615, 0.2685, 0.2479], ["Hf", 0.1226, 0.1062, 0.6802], ["O", 0.5642, 0.9527, 0.7558], ["Ta", 0.6518, 0.5991, 0.7973], ["O", 0.801, 0.7314, 0.5752], ["O", 0.5281, 0.5024, 0.6025], ["Hf", 0.9662, 0.7027, 0.6103], ["O", 0.4221, 0.6585, 0.5807], ["Hf", 0.5896, 0.6515, 0.5383], ["O", 0.0242, 0.837, 0.4337], ["Ta", 0.1978, 0.6033, 0.6908], ["O", 0.6622, 0.8638, 0.5579], ["O", 0.1104, 0.0279, 0.3351], ["O", 0.5112, 0.5656, 0.7374], ["O", 0.7315, 0.7843, 0.4657], ["O", 0.9178, 0.0411, 0.4034], ["O", 0.8839, 0.2379, 0.4741], ["Hf", 0.6548, 0.923, 0.8247], ["Hf", 0.9884, 0.4279, 0.4349], ["Hf", 0.2376, 0.1075, 0.8128], ["O", 0.0096, 0.3591, 0.8493], ["O", 0.0012, 0.218, 0.282], ["O", 0.5756, 0.0222, 0.6376], ["Hf", 0.6707, 0.5902, 0.3179], ["O", 0.8814, 0.7503, 0.2888], ["Hf", 0.1951, 0.8347, 0.4768], ["O", 0.016, 0.7141, 0.5274], ["O", 0.2222, 0.6592, 0.874], ["O", 0.9695, 0.6075, 0.8257], ["Hf", 0.2605, 0.5981, 0.5213], ["O", 0.1943, 0.163, 0.4365], ["H", 0.7334, 0.1767, 0.2329], ["H", 0.8917, 0.7933, 0.2516], ["H", 0.941, 0.251, 0.2672], ["H", 0.558, 0.6681, 0.232], ["H", 0.4921, 0.9924, 0.8917], ["H", 0.2123, 0.7296, 0.8947], ["H", 0.5547, 0.417, 0.877], ["H", 0.8367, 0.0155, 0.9198]]}, "structure_after_r2scan": {"lattice_angstrom": [[11.0, 0.0, 0.0], [-5.5, 9.526, 0.0], [0.0, 0.0, 23.227]], "sites_fractional": [["Mo", 0.1912, 0.7075, 0.0647], ["S", 0.8579, 0.375, 0.997], ["S", 0.8595, 0.3768, 0.1313], ["Mo", 0.3581, 0.0415, 0.0652], ["S", 0.0254, 0.7084, 0.9971], ["S", 0.0249, 0.7079, 0.1319], ["Mo", 0.1914, 0.2078, 0.0647], ["S", 0.858, 0.874, 0.9981], ["S", 0.8584, 0.8747, 0.1321], ["Mo", 0.3577, 0.5408, 0.0648], ["S", 0.0248, 0.208, 0.9974], ["S", 0.0246, 0.2082, 0.132], ["Mo", 0.5239, 0.8748, 0.0648], ["S", 0.1913, 0.5403, 0.9978], ["S", 0.1909, 0.5407, 0.132], ["Mo", 0.5248, 0.3751, 0.0652], ["S", 0.1924, 0.0414, 0.9977], ["S", 0.1914, 0.0415, 0.1323], ["Mo", 0.6908, 0.7076, 0.0651], ["S", 0.3582, 0.3744, 0.9974], ["S", 0.3577, 0.3745, 0.1323], ["Mo", 0.858, 0.0418, 0.0649], ["S", 0.5245, 0.708, 0.9974], ["S", 0.5238, 0.7085, 0.1315], ["Mo", 0.6917, 0.2094, 0.065], ["S", 0.3574, 0.8749, 0.9976], ["S", 0.3574, 0.8741, 0.1322], ["Mo", 0.8584, 0.542, 0.0643], ["S", 0.5246, 0.2085, 0.9977], ["S", 0.5251, 0.2086, 0.1325], ["Mo", 0.0257, 0.875, 0.0648], ["S", 0.691, 0.5416, 0.9981], ["S", 0.6923, 0.5415, 0.1323], ["Mo", 0.0245, 0.3745, 0.0645], ["S", 0.6901, 0.0421, 0.9982], ["S", 0.6912, 0.0419, 0.1321], ["O", 0.6825, 0.4515, 0.7496], ["O", 0.3081, 0.801, 0.5288], ["O", 0.8325, 0.7374, 0.7887], ["Ta", 0.5281, 0.8273, 0.6316], ["O", 0.4182, 0.6119, 0.4736], ["O", 0.5648, 0.5949, 0.2492], ["Hf", 0.8344, 0.6571, 0.4721], ["Hf", 0.8517, 0.9301, 0.6015], ["O", 0.0157, 0.9037, 0.6332], ["O", 0.9766, 0.0184, 0.5252], ["Hf", 0.5137, 0.2335, 0.7433], ["O", 0.6999, 0.2268, 0.7378], ["O", 0.648, 0.4017, 0.3156], ["O", 0.441, 0.2873, 0.4228], ["O", 0.2231, 0.1789, 0.6026], ["Hf", 0.3745, 0.9064, 0.7742], ["Ta", 0.3202, 0.4022, 0.7438], ["O", 0.0119, 0.4585, 0.7292], ["O", 0.6641, 0.072, 0.3268], ["O", 0.3691, 0.0311, 0.7162], ["Hf", 0.8141, 0.4198, 0.6906], ["O", 0.4329, 0.7845, 0.3679], ["O", 0.1351, 0.2146, 0.7613], ["O", 0.7961, 0.6445, 0.3875], ["O", 0.4416, 0.1059, 0.8162], ["O", 0.8312, 0.0578, 0.7757], ["O", 0.6111, 0.9372, 0.4435], ["O", 0.1297, 0.3678, 0.4081], ["Hf", 0.0196, 0.7579, 0.7697], ["O", 0.4825, 0.9056, 0.86], ["O", 0.6975, 0.801, 0.3506], ["O", 0.6269, 0.2009, 0.4138], ["O", 0.2751, 0.3471, 0.5114], ["Hf", 0.8049, 0.0237, 0.4778], ["Ta", 0.1782, 0.1367, 0.5168], ["Hf", 0.9131, 0.8614, 0.3662], ["O", 0.4637, 0.1241, 0.3244], ["Ta", 0.5561, 0.7443, 0.4062], ["O", 0.6233, 0.512, 0.4921], ["O", 0.3439, 0.2592, 0.6934], ["O", 0.6339, 0.4967, 0.8667], ["O", 0.0953, 0.9675, 0.7475], ["O", 0.117, 0.1054, 0.8681], ["O", 0.2413, 0.4386, 0.6738], ["O", 0.1402, 0.6265, 0.6203], ["O", 0.6811, 0.2434, 0.5392], ["O", 0.8472, 0.2681, 0.6481], ["O", 0.0377, 0.4319, 0.5341], ["Hf", 0.3106, 0.1305, 0.3654], ["Hf", 0.3311, 0.3945, 0.427], ["O", 0.8264, 0.0998, 0.5673], ["O", 0.4985, 0.553, 0.379], ["O", 0.3841, 0.7424, 0.6902], ["O", 0.3118, 0.9637, 0.4098], ["O", 0.1967, 0.8858, 0.8241], ["Ta", 0.4402, 0.3036, 0.6122], ["O", 0.2784, 0.2941, 0.3433], ["O", 0.8838, 0.3697, 0.3605], ["O", 0.938, 0.6476, 0.6955], ["Hf", 0.9935, 0.1624, 0.8292], ["O", 0.4488, 0.2425, 0.5391], ["O", 0.8255, 0.4668, 0.4646], ["Hf", 0.0677, 0.1966, 0.3539], ["O", 0.1477, 0.6216, 0.4512], ["O", 0.8237, 0.0175, 0.882], ["O", 0.1884, 0.7089, 0.7535], ["Ta", 0.0869, 0.5226, 0.8159], ["Hf", 0.5067, 0.9943, 0.381], ["O", 0.9388, 0.0848, 0.6658], ["Ta", 0.7032, 0.2643, 0.3275], ["Hf", 0.7472, 0.0868, 0.6986], ["O", 0.6937, 0.8629, 0.6702], ["O", 0.3937, 0.3056, 0.7969], ["O", 0.2497, 0.5094, 0.7802], ["O", 0.595, 0.7167, 0.8255], ["Hf", 0.6065, 0.3179, 0.4758], ["Ta", 0.8546, 0.2883, 0.5637], ["O", 0.8471, 0.4783, 0.6061], ["O", 0.2239, 0.9984, 0.5192], ["O", 0.5822, 0.2969, 0.6556], ["O", 0.7621, 0.2678, 0.2482], ["Hf", 0.1176, 0.091, 0.6791], ["O", 0.573, 0.9465, 0.7546], ["Ta", 0.6528, 0.5864, 0.7956], ["O", 0.7938, 0.717, 0.5737], ["O", 0.5172, 0.4916, 0.6031], ["Hf", 0.9536, 0.691, 0.6068], ["O", 0.4084, 0.6515, 0.585], ["Hf", 0.5694, 0.6359, 0.5382], ["O", 0.0116, 0.8299, 0.4328], ["Ta", 0.1938, 0.5816, 0.688], ["O", 0.6506, 0.8454, 0.5623], ["O", 0.0973, 0.0217, 0.3344], ["O", 0.5071, 0.5469, 0.738], ["O", 0.7165, 0.7768, 0.4674], ["O", 0.905, 0.0335, 0.4028], ["O", 0.872, 0.2278, 0.4738], ["Hf", 0.6549, 0.9112, 0.8248], ["Hf", 0.9826, 0.423, 0.4364], ["Hf", 0.2372, 0.0864, 0.8122], ["O", 0.0081, 0.3429, 0.849], ["O", 0.994, 0.2201, 0.2829], ["O", 0.5776, 0.0112, 0.6393], ["Hf", 0.6554, 0.5821, 0.3193], ["O", 0.8631, 0.7435, 0.2884], ["Hf", 0.1853, 0.8296, 0.4722], ["O", 0.0101, 0.708, 0.5257], ["O", 0.2103, 0.6427, 0.8731], ["O", 0.9606, 0.5863, 0.8212], ["Hf", 0.244, 0.6047, 0.529], ["O", 0.1787, 0.1547, 0.4354], ["H", 0.7308, 0.1749, 0.2333], ["H", 0.8704, 0.785, 0.2511], ["H", 0.9366, 0.2553, 0.2667], ["H", 0.5345, 0.6552, 0.2327], ["H", 0.4834, 0.9861, 0.8774], ["H", 0.22, 0.7317, 0.8845], ["H", 0.5514, 0.409, 0.8764], ["H", 0.8392, 0.9811, 0.9176]]}, "definitions": "The barrier for holes is the channel's valence edge less the insulator's, and that for electrons is the insulator's conduction edge less the channel's. By our own rule, the glass's valence edge passes over one filled level for every 20 anions, which in oxides usually puts it 0.2 to 0.7 eV under the highest, and with nitrogen can put it further. Its conduction edge passes over up to as many empty levels that are spread over fewer than ten atoms.", "run_times": ["r²SCAN and HSE06 on the channel in our DFT code, 2 runs (3 to 12 atoms): 8 to 30 s each on 16 vCPUs (AMD EPYC, Intel Xeon).", "melt, quench and vibrations of the glass with PET-MAD, 6 runs (104 atoms): 1,465 to 3,469 s each on 4 vCPUs (AMD EPYC, Intel Xeon).", "r²SCAN relaxation of the glass in our DFT code, 6 runs (104 atoms): 164 to 480 s each on 16 vCPUs (AMD EPYC).", "levels of the glass in our DFT code, once with HSE06 and twice with dielectric-dependent PBE0, 6 runs (104 atoms): 425 to 805 s each on 16 vCPUs (AMD EPYC, Intel Xeon).", "melt and quench of the film with PET-MAD, 16 runs (119 atoms): 692 to 2,290 s each on 4 vCPUs (AMD EPYC, Intel Xeon).", "relaxation of the sheet on the film with PET-MAD and D3, 16 runs (155 atoms): 461 to 688 s each on 4 vCPUs (AMD EPYC).", "r²SCAN+rVV10 relaxation of the stack in our DFT code, 16 runs (155 atoms): 71 to 231 s each on 16 vCPUs (AMD EPYC, Intel Xeon)."]}